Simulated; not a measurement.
{"series": "The ions of Cu(OH)₂₋ₙ(dmap)ₙ, in the gas", "what_changes": "the number of OH ligands that dmap replaces, n", "about": "These values are gathered from the members' own records, and the series may have further members that aren't given here. A pair of members is compared in the methods that have both. The methods disagree on it if two put it in opposite orders, each by more than any stated margin, and it's otherwise too close to tell if one is within that margin. Signs are counted likewise. A percentage is null where the mean size is within the margin. Agreement between methods doesn't show that they're right.", "quantities": [{"quantity": "the vertical ionisation energy, in eV", "methods_and_checks": ["Single points in PySCF, in a triple-zeta basis with diffuse functions (quadruple zeta for CCSD(T)), on ωB97X-D3(BJ) structures, with a shared spin–orbit shift and, unless the value is vertical, zero-point energy. A member may never have been made. The check that follows covers only the members that are marked as within it. On 24 measured vertical ionisation energies of transition metals' compounds (d⁰ and d¹⁰ halides and oxides, metallocenes and two carbonyls), ωB97M-V is off by a mean of 0.22 eV (2.3%), which passes the limit of 5% that was set beforehand, as do its trends."], "members": [{"member": "Cu(OH)2", "note": "In ωB97M-V, Cu(OH)2⁺ at the neutral's structure is a mixture of spins (⟨S²⟩ is 0.86, against 0.00 for a pure singlet), and no energy is corrected for that.", "ωB97M-V": 10.53, "PBE0-D3(BJ)": 10.46, "r²SCAN-D4": 10.32, "B2GP-PLYP-D3(BJ)": 10.01, "CCSD(T)": 10.54}, {"member": "Cu(OH)(dmap)", "ωB97M-V": 8.53, "PBE0-D3(BJ)": 8.28, "r²SCAN-D4": 7.93, "B2GP-PLYP-D3(BJ)": 8.72}, {"member": "Cu(dmap)2", "note": "ωB97M-V lies 0.35 eV outside the other functionals' range for this value, so the main value is unsure. In smaller compounds of transition metals where it did so, CCSD(T) usually lay towards the others.", "ωB97M-V": 7.2, "PBE0-D3(BJ)": 6.85, "r²SCAN-D4": 6.31, "B2GP-PLYP-D3(BJ)": 6.32}], "agreement": {"margin": 0.05, "all methods": {"on_each_member's_sign": {"agree": 3, "disagree": 0}, "on_each_pair's_order": {"agree": 3, "disagree": 0}}, "PBE0-D3(BJ) against ωB97M-V": {"on_each_member's_sign": {"agree": 3, "disagree": 0}, "on_each_pair's_order": {"agree": 3, "disagree": 0}, "mean_difference": -0.223, "mean_absolute_difference_as_percent_of_the_mean_size": 2.6, "mean_absolute_difference_in_changes_between_members_as_percent_of_their_mean_size": 8.4}, "r²SCAN-D4 against ωB97M-V": {"on_each_member's_sign": {"agree": 3, "disagree": 0}, "on_each_pair's_order": {"agree": 3, "disagree": 0}, "mean_difference": -0.567, "mean_absolute_difference_as_percent_of_the_mean_size": 6.5, "mean_absolute_difference_in_changes_between_members_as_percent_of_their_mean_size": 20.4}, "B2GP-PLYP-D3(BJ) against ωB97M-V": {"on_each_member's_sign": {"agree": 3, "disagree": 0}, "on_each_pair's_order": {"agree": 3, "disagree": 0}, "mean_difference": -0.403, "mean_absolute_difference_as_percent_of_the_mean_size": 6.1, "mean_absolute_difference_in_changes_between_members_as_percent_of_their_mean_size": 32.1}}}, {"quantity": "the adiabatic ionisation energy, in eV", "methods_and_checks": ["Single points in PySCF, in a triple-zeta basis with diffuse functions (quadruple zeta for CCSD(T)), on ωB97X-D3(BJ) structures, with a shared spin–orbit shift and, unless the value is vertical, zero-point energy. A member may never have been made. Each ion has the lowest form that any start reached. Other isomers weren't searched for, and may lie lower. The check that follows covers only the members that are marked as within it. On 23 measured adiabatic ionisation energies of transition metals' compounds (small oxides, carbonyls, Cp compounds and three monofluorides), ωB97M-V is off by a mean of 0.22 eV (2.9%), which passes the limit of 5% that was set beforehand, as do its trends."], "members": [{"member": "Cu(OH)2", "ωB97M-V": 10.26, "PBE0-D3(BJ)": 10.16, "r²SCAN-D4": 10.0, "B2GP-PLYP-D3(BJ)": 9.83, "CCSD(T)": 10.4}, {"member": "Cu(OH)(dmap)", "note": "In ωB97M-V the form found of Cu(OH)(dmap)⁺ lies 0.71 eV above Cu(OH) and dmap⁺ (rearranged), so it's at best metastable, and a loose complex of those would be lower. The singlet of Cu(OH)(dmap)⁺ lies too close to its triplet to be sure of its spin.", "ωB97M-V": 8.26, "PBE0-D3(BJ)": 8.07, "r²SCAN-D4": 7.82, "B2GP-PLYP-D3(BJ)": 8.42}, {"member": "Cu(dmap)2", "ωB97M-V": 6.72, "PBE0-D3(BJ)": 6.48, "r²SCAN-D4": 5.99, "B2GP-PLYP-D3(BJ)": 6.02}], "agreement": {"margin": 0.05, "all methods": {"on_each_member's_sign": {"agree": 3, "disagree": 0}, "on_each_pair's_order": {"agree": 3, "disagree": 0}}, "PBE0-D3(BJ) against ωB97M-V": {"on_each_member's_sign": {"agree": 3, "disagree": 0}, "on_each_pair's_order": {"agree": 3, "disagree": 0}, "mean_difference": -0.177, "mean_absolute_difference_as_percent_of_the_mean_size": 2.1, "mean_absolute_difference_in_changes_between_members_as_percent_of_their_mean_size": 4.0}, "r²SCAN-D4 against ωB97M-V": {"on_each_member's_sign": {"agree": 3, "disagree": 0}, "on_each_pair's_order": {"agree": 3, "disagree": 0}, "mean_difference": -0.477, "mean_absolute_difference_as_percent_of_the_mean_size": 5.7, "mean_absolute_difference_in_changes_between_members_as_percent_of_their_mean_size": 13.3}, "B2GP-PLYP-D3(BJ) against ωB97M-V": {"on_each_member's_sign": {"agree": 3, "disagree": 0}, "on_each_pair's_order": {"agree": 3, "disagree": 0}, "mean_difference": -0.323, "mean_absolute_difference_as_percent_of_the_mean_size": 5.1, "mean_absolute_difference_in_changes_between_members_as_percent_of_their_mean_size": 24.3}}}, {"quantity": "the adiabatic electron affinity, in eV", "methods_and_checks": ["Single points in PySCF, in a triple-zeta basis with diffuse functions (quadruple zeta for CCSD(T)), on ωB97X-D3(BJ) structures, with a shared spin–orbit shift and, unless the value is vertical, zero-point energy. A member may never have been made. Each ion has the lowest form that any start reached. Other isomers weren't searched for, and may lie lower. The check that follows covers only the members that are marked as within it. On 36 measured adiabatic electron affinities of transition metals' compounds (mostly oxides and carbonyls, with only two halides), ωB97M-V is off by a mean of 0.20 eV (9.8%), which passes the limit of 12% that was set beforehand, as do its trends."], "members": [{"member": "Cu(OH)2", "note": "The double hybrid lies 0.77 eV outside the other functionals' range for this value. Either side may be wrong, as where one determinant describes a species badly.", "ωB97M-V": 2.53, "PBE0-D3(BJ)": 2.31, "r²SCAN-D4": 2.18, "B2GP-PLYP-D3(BJ)": 3.3, "CCSD(T)": 2.71}, {"member": "Cu(OH)(dmap)", "note": "Cu(OH)(dmap)⁻ has 1 stretched or broken Cu–N bond (4.85 Å). So this value isn't comparable with an intact ion's. The double hybrid lies 0.60 eV outside the other functionals' range for this value. Either side may be wrong, as where one determinant describes a species badly.", "ωB97M-V": 1.78, "PBE0-D3(BJ)": 1.61, "r²SCAN-D4": 1.56, "B2GP-PLYP-D3(BJ)": 2.38}, {"member": "Cu(dmap)2", "note": "Cu(dmap)2⁻ has 2 stretched or broken Cu–N bonds (3.05, 3.90 Å). So this value isn't comparable with an intact ion's.", "ωB97M-V": 0.94, "PBE0-D3(BJ)": 0.79, "r²SCAN-D4": 0.7, "B2GP-PLYP-D3(BJ)": 1.43}], "agreement": {"margin": 0.05, "all methods": {"on_each_member's_sign": {"agree": 3, "disagree": 0}, "on_each_pair's_order": {"agree": 3, "disagree": 0}}, "PBE0-D3(BJ) against ωB97M-V": {"on_each_member's_sign": {"agree": 3, "disagree": 0}, "on_each_pair's_order": {"agree": 3, "disagree": 0}, "mean_difference": -0.18, "mean_absolute_difference_as_percent_of_the_mean_size": 10.3, "mean_absolute_difference_in_changes_between_members_as_percent_of_their_mean_size": 4.4}, "r²SCAN-D4 against ωB97M-V": {"on_each_member's_sign": {"agree": 3, "disagree": 0}, "on_each_pair's_order": {"agree": 3, "disagree": 0}, "mean_difference": -0.27, "mean_absolute_difference_as_percent_of_the_mean_size": 15.4, "mean_absolute_difference_in_changes_between_members_as_percent_of_their_mean_size": 8.2}, "B2GP-PLYP-D3(BJ) against ωB97M-V": {"on_each_member's_sign": {"agree": 3, "disagree": 0}, "on_each_pair's_order": {"agree": 3, "disagree": 0}, "mean_difference": 0.62, "mean_absolute_difference_as_percent_of_the_mean_size": 35.4, "mean_absolute_difference_in_changes_between_members_as_percent_of_their_mean_size": 17.6}}}, {"quantity": "the peak of the total cross section for ionisation by electrons, in Å²", "methods_and_checks": ["The binary-encounter-Bethe (BEB) model, on PySCF's Hartree–Fock orbitals with its threshold moved to DFT's ionisation energy, or on G₀W₀'s levels from ωB97X-D3(BJ). Both have core potentials beyond Ne. On 1 measured peak cross section of a transition metal's compound, BEB on Hartree–Fock's levels is off by 0.30 Å² (2.0%), but that is too few to judge."], "members": [{"member": "Cu(OH)2", "BEB on Hartree–Fock's levels": 6.27, "BEB on G₀W₀'s levels": 7.56}, {"member": "Cu(OH)(dmap)", "BEB on Hartree–Fock's levels": 19.8, "BEB on G₀W₀'s levels": 22.5}, {"member": "Cu(dmap)2", "BEB on Hartree–Fock's levels": 34.5, "BEB on G₀W₀'s levels": 40.6}], "agreement": {"BEB on G₀W₀'s levels against BEB on Hartree–Fock's levels": {"on_each_member's_sign": {"agree": 3, "disagree": 0}, "on_each_pair's_order": {"agree": 3, "disagree": 0}, "mean_difference": 3.36, "mean_absolute_difference_as_percent_of_the_mean_size": 16.7, "mean_absolute_difference_in_changes_between_members_as_percent_of_their_mean_size": 17.0}}}, {"quantity": "the mean static electronic polarisability, in Å³", "methods_and_checks": ["ωB97M-V without its VV10 term, in PySCF, with all electrons in x2c-TZVPPall and diffuse functions. The polarisability is the electronic part alone, from the dipole in small static fields. The check that follows covers only the members that are marked as within it. On 16 measured polarisabilities (of hydrides, halides, three metallocenes and OsO4), ωB97M-V is off by a mean of 0.31 Å³ (3.6%), which passes the limit of 6% that was set beforehand, as do its trends."], "members": [{"member": "Cu(OH)2", "ωB97M-V": 6.39}, {"member": "Cu(OH)(dmap)", "ωB97M-V": 15.6}, {"member": "Cu(dmap)2", "ωB97M-V": 26.0}]}]}